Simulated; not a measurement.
{"title": "First ligand exchange, on amorphous SiO₂ with 4.1 OH per nm²: Si(nPr)Cl₃ binds at O–H and loses nPr as C₃H₈", "sort": "first ligand exchange", "process": "Steps of this sort occur in an inhibitor's adsorption for area-selective deposition. These molecules and this surface are one of many combinations that were calculated for comparison, and need not be a working process.", "equation": "O–H* + Si(nPr)Cl₃ → O–SiCl₃* + C₃H₈", "notation": "A star marks what is bound to the surface. nPr is propyl.", "surface": "amorphous SiO₂ with 4.1 OH per nm²", "molecules": ["Si(nPr)Cl₃, trichloro(propyl)silane", "C₃H₈, propane"], "series": [{"series": "on several surfaces: Si(nPr)Cl₃ binds at X–H and loses nPr as C₃H₈", "what_changes": "the surface", "here": "amorphous SiO₂ with 4.1 OH per nm²"}, {"series": "on amorphous SiO₂ with 4.1 OH per nm²: SiCl₃L binds at O–H and loses L as HL", "what_changes": "the ligand L", "here": "nPr"}, {"series": "on amorphous SiO₂ with 4.1 OH per nm²: a precursor of Si binds at O–H and loses nPr as C₃H₈", "what_changes": "the rest of the precursor", "here": "Si(nPr)Cl₃"}, {"series": "on amorphous SiO₂ with 4.1 OH per nm²: Si(nPr)Cl₃ binds at O–H and loses L as HL", "what_changes": "which ligand L reacts", "here": "nPr"}], "method": {"slab": "The slab was cut from a glass that the learned potential PET-MAD-S 1.6 quenched from the melt, and that r²SCAN+rVV10 relaxed to zero stress. Its lower part is held, and the cut bonds there are capped with H or OH. That potential chose which silanols to condense, and annealed the top, and r²SCAN+rVV10 then chose among several forms. This is one patch of 1.5 nm² of one glass, whose sites differ from each other and from other patches'. It has strained small rings, and hollows about 5 Å deep. For this record DFT relaxed all but the 34 held atoms of the slab's 101 (Si₂₉H₁₂O₆₀), in a periodic cell of 12.05 by 12.04 Å at 91° (1.45 nm²) that is 27.5 Å high.", "dft": "Plane-wave PAW DFT in our DFT code, with a cutoff of 540 eV (around which the plane waves fade out), the Γ point alone, Gaussian smearing of 0.01 eV and a dipole correction. Each gas is one molecule in a box, at the same cutoff. Structures were converged on r²SCAN+rVV10's own forces, to 0.03 eV/Å unless a doubt says otherwise, by our optimiser, in which a learned potential only chooses the next point. Each energy is then a single point with a search for lower electronic states, magnetic ones included. The values in HSE06-D3(BJ), rev-vdW-DF2, RPBE and ωB97M-V are such single points on r²SCAN+rVV10's structures, and not those methods' own minima or saddles. RPBE has no dispersion term, so can put a state that dispersion binds, as it does a large adsorbed molecule, far too high.", "search": "Paths were searched with the potential PET-MAD (PET-MAD-S 1.6, learned from r²SCAN without spin), with D3(BJ) added. From 7 choices of reacting atoms it relaxed 224 poses with the bonds half made, tried to climb from 33 of them to saddles, and drove the bonds from 20 other starts, and found 47 paths, repeats included. The choices were of these sorts: at an OH bonded to one Si, with that group's own hydrogen; at an OH bonded to one Si, whose proton is passed on by an OH bonded to one Si. A second learned potential made 186 further searches for saddles and relaxed 200 poses of the adsorbed gas. The path that is given began as the second potential's proposal. 9 of the lowest paths were then tried in DFT. The record gives one that runs downhill from the gas if there is one, and otherwise the lowest, preferring those without side reactions. Each saddle has a negative curvature in DFT, and was followed down on both sides. A lower path, or another reaction altogether, may exist. Any barrier between the gas and the path's start wasn't searched for in DFT.", "clusters": "A value “on a cluster” is the slab's in ωB97M-V, plus the named method's less ωB97M-V's on C3H11Cl3OSi2, which is cut from each structure around the reacting atoms, with H on its 3 cut bonds. A gas is its own cluster. Those runs are our DFT code's, all-electron and scalar-relativistic, with the functionals in x2c-TZVPPall with added diffuse functions, and with no counterpoise correction. CCSD(T) is on restricted Hartree–Fock orbitals, with a frozen core and frozen natural orbitals, in x2c-TZVPPall, and MP2 adds the step to x2c-QZVPPall with diffuse functions, without extrapolating. Whatever the cluster leaves out, such as most of a molecule's binding by dispersion, stays the hybrid's. As a test of the cut, the change from r²SCAN+rVV10 to ωB97M-V in the barrier differs by 0.05 eV between cluster and slab, or 2% of that value.", "zero_point_terms": "They are harmonic, from the vibrations of 17 atoms at and around the reacting bonds, with all the others held. Each is for r²SCAN+rVV10's own states, and needn't suit a method whose value is between others.", "warnings": "The optimiser's points go through the program's interface for dynamics, which can warn of a trajectory's energy whenever the search jumps to an unrelated structure. A real change of electronic state at a given structure shows against its single point, and is then listed as a doubt."}, "known_errors": ["This sort of step missed our check against measurements. Against 4 measured apparent activation energies, of silanes with silica's OH and of water with Al–CH₃, with zero-point terms added, r²SCAN+rVV10 was off by 0.27 eV on average (31% of their mean size), and too low in 2. On the same structures the error was 0.26 eV (30%) in HSE06-D3(BJ), 0.28 eV (33%) in rev-vdW-DF2, 0.48 eV (56%) in RPBE. Of 5 differences over 0.3 eV between those cases, r²SCAN+rVV10 had the right sign in 3, and was off by 0.45 eV (55%) on average. One reference was measured in supercritical CO₂, and one is our slope through two measured rates. No barrier of a metal precursor, or on a nitride, was checked. As a rough test of energies, one molecule's ligand exchanges in r²SCAN+rVV10 released this share of a whole cycle's measured heat, which includes the film's condensation: 72% for Al₂O₃.", "In 97 random steps of this kind, searched with one potential, a second search with twice the tries found a path more than 0.1 eV lower, or one with no barrier, in 16, where barriers averaged 0.9 eV. Three slower ones hadn't ended, and neither search can find a mechanism that wasn't among its routes.", "On our structures, mostly of non-metals, VASP's single points repeated 133 of r²SCAN+rVV10's barriers to 0.008 eV on average (1% of their mean size), and 159 reaction energies to 0.012 eV (1%). A finer k-mesh moved such values by under 0.01 eV on average (under 1%), and by 0.17 eV at most.", "Energies are electronic ones, extrapolated to no smearing, with no zero-point, thermal or entropy terms and no spin–orbit coupling. They hold for this slab and coverage, and the slab's size wasn't varied for this case."], "reacting_bonds": {"site_and_mechanism": "at an OH bonded to one Si, with that group's own hydrogen", "bonds_to_form": ["H93–C105", "Si102–O92"], "bonds_to_break": ["O92–H93", "Si102–C105"]}, "outcome": "One saddle was found on the path.", "values": [{"quantity": "barrier", "definition": "The energy of the saddle less that of the adsorbed complex. The path itself starts 0.23 eV above the latter, and no barrier between those two was calculated.", "eV": {"r²SCAN+rVV10": 2.07, "CCSD(T) on a cluster": 2.31, "HSE06-D3(BJ)": 2.15, "rev-vdW-DF2": 2.06, "RPBE": 2.02, "ωB97M-V": 2.28}, "agreement": "The slab's 4 methods with dispersion span 0.22 eV, or 11% of r²SCAN+rVV10's value.", "zero_point_term_to_add_eV": {"r²SCAN+rVV10": -0.1}}, {"quantity": "saddle's energy from the gas", "definition": "The energy of the saddle less that of the reactants apart. It's negative where the saddle lies below the gas's level.", "eV": {"r²SCAN+rVV10": 1.27, "CCSD(T) on a cluster": 1.45, "HSE06-D3(BJ)": 1.22, "rev-vdW-DF2": 1.31, "RPBE": 2.46, "ωB97M-V": 1.41}, "agreement": "The slab's 4 methods with dispersion agree on the sign, and span 0.19 eV, or 15% of r²SCAN+rVV10's value. RPBE, without dispersion, has the same sign as r²SCAN+rVV10.", "zero_point_term_to_add_eV": {"r²SCAN+rVV10": -0.08}}, {"quantity": "reverse barrier", "definition": "The energy of the saddle less that of the path's end.", "eV": {"r²SCAN+rVV10": 3.01, "CCSD(T) on a cluster": 3.26, "HSE06-D3(BJ)": 3.03, "rev-vdW-DF2": 2.89, "RPBE": 3.11, "ωB97M-V": 3.17}, "agreement": "The slab's 4 methods with dispersion span 0.28 eV, or 9% of r²SCAN+rVV10's value.", "zero_point_term_to_add_eV": {"r²SCAN+rVV10": -0.11}}, {"quantity": "largest rise", "definition": "Each method's own largest rise from one state to a later one, between the reactants and the products, among the states that it calculated. In r²SCAN+rVV10 it's from the adsorbed complex to the saddle.", "eV": {"r²SCAN+rVV10": 2.07, "CCSD(T) on a cluster": 2.31, "HSE06-D3(BJ)": 2.15, "rev-vdW-DF2": 2.06, "RPBE": 2.46, "ωB97M-V": 2.28}, "agreement": "The slab's 4 methods with dispersion span 0.22 eV, or 11% of r²SCAN+rVV10's value.", "zero_point_term_to_add_eV": {"r²SCAN+rVV10": -0.1}}, {"quantity": "adsorption energy", "definition": "The energy of the adsorbed complex less that of the reactants apart. It's negative where the gas binds, before it reacts. Only places near the reacting sites were searched.", "eV": {"r²SCAN+rVV10": -0.79, "CCSD(T) on a cluster": -0.86, "HSE06-D3(BJ)": -0.93, "rev-vdW-DF2": -0.74, "RPBE": 0.44, "ωB97M-V": -0.87}, "agreement": "The slab's 4 methods with dispersion agree on the sign, and span 0.19 eV, or 24% of r²SCAN+rVV10's value. RPBE, without dispersion, has the opposite sign to r²SCAN+rVV10.", "zero_point_term_to_add_eV": {"r²SCAN+rVV10": 0.03}}, {"quantity": "reaction energy", "definition": "The energy of the products apart less that of the reactants apart. It's negative where the step releases energy. The surface after was relaxed from this path's end, and may not be in its lowest form.", "eV": {"r²SCAN+rVV10": -1.43, "CCSD(T) on a cluster": -1.48, "HSE06-D3(BJ)": -1.47, "rev-vdW-DF2": -1.3, "RPBE": -0.86, "ωB97M-V": -1.43}, "agreement": "The slab's 4 methods with dispersion agree on the sign, and span 0.17 eV, or 12% of r²SCAN+rVV10's value. RPBE, without dispersion, has the same sign as r²SCAN+rVV10.", "zero_point_term_to_add_eV": {"r²SCAN+rVV10": 0.01}}, {"quantity": "reaction energy before anything leaves", "definition": "The energy of the path's end less that of the reactants apart.", "eV": {"r²SCAN+rVV10": -1.73, "CCSD(T) on a cluster": -1.81, "HSE06-D3(BJ)": -1.81, "rev-vdW-DF2": -1.58, "RPBE": -0.65, "ωB97M-V": -1.76}, "agreement": "The slab's 4 methods with dispersion agree on the sign, and span 0.23 eV, or 13% of r²SCAN+rVV10's value. RPBE, without dispersion, has the same sign as r²SCAN+rVV10.", "zero_point_term_to_add_eV": {"r²SCAN+rVV10": 0.03}}, {"quantity": "desorption energy of what leaves", "definition": "The energy of the products apart less that of the path's end. It includes the surface's relaxation afterwards, and no barrier to it was searched for.", "eV": {"r²SCAN+rVV10": 0.31, "CCSD(T) on a cluster": 0.33, "HSE06-D3(BJ)": 0.35, "rev-vdW-DF2": 0.28, "RPBE": -0.2, "ωB97M-V": 0.33}, "agreement": "The slab's 4 methods with dispersion agree on the sign, and span 0.07 eV, or 23% of r²SCAN+rVV10's value. RPBE, without dispersion, has the opposite sign to r²SCAN+rVV10.", "zero_point_term_to_add_eV": {"r²SCAN+rVV10": -0.02}}], "rate_constants": {"about": "log₁₀ of rates in s⁻¹ over one saddle at one site, by harmonic transition-state theory. Each takes its method's energies, and r²SCAN+rVV10's quantum vibrations of the atoms that the zero-point terms cover, with those under 50 cm⁻¹ raised to that. The spread is that of the methods with dispersion. It isn't the whole error, since tunnelling, other paths, anharmonic motion and the other atoms' entropy are left out. None is given where a barrier is too low for the theory, or from a molecule that the method binds by under 3kT. They haven't been checked against measurements, and aren't rates of growth or etching.", "tables": [{"of": "From the gas over the saddle. It's for a free site and an ideal gas at 1 Torr, and holds while adsorbed molecules mostly desorb again. None is given where they would mostly fill the site.", "rates": [{"celsius": 100, "log10_per_second": {"r²SCAN+rVV10": -17.6, "CCSD(T) on a cluster": -20.0, "HSE06-D3(BJ)": -16.8, "rev-vdW-DF2": -18.2, "RPBE": -33.6, "ωB97M-V": -19.4}, "spread_in_decades": 3.2}, {"celsius": 200, "log10_per_second": {"r²SCAN+rVV10": -14.1, "CCSD(T) on a cluster": -16.0, "HSE06-D3(BJ)": -13.5, "rev-vdW-DF2": -14.5, "RPBE": -26.7, "ωB97M-V": -15.5}, "spread_in_decades": 2.5}, {"celsius": 300, "log10_per_second": {"r²SCAN+rVV10": -11.8, "CCSD(T) on a cluster": -13.3, "HSE06-D3(BJ)": -11.3, "rev-vdW-DF2": -12.1, "RPBE": -22.2, "ωB97M-V": -12.9}, "spread_in_decades": 2.0}, {"celsius": 400, "log10_per_second": {"r²SCAN+rVV10": -10.1, "CCSD(T) on a cluster": -11.5, "HSE06-D3(BJ)": -9.7, "rev-vdW-DF2": -10.4, "RPBE": -19.0, "ωB97M-V": -11.1}, "spread_in_decades": 1.8}]}, {"of": "From the adsorbed complex over the saddle. The molecule can desorb instead, so this doesn't rank gases by how readily they react.", "rates": [{"celsius": 100, "log10_per_second": {"r²SCAN+rVV10": -14.4, "CCSD(T) on a cluster": -17.7, "HSE06-D3(BJ)": -15.5, "rev-vdW-DF2": -14.2, "RPBE": null, "ωB97M-V": -17.2}, "spread_in_decades": 3.5}, {"celsius": 200, "log10_per_second": {"r²SCAN+rVV10": -8.8, "CCSD(T) on a cluster": -11.4, "HSE06-D3(BJ)": -9.7, "rev-vdW-DF2": -8.7, "RPBE": null, "ωB97M-V": -11.0}, "spread_in_decades": 2.7}, {"celsius": 300, "log10_per_second": {"r²SCAN+rVV10": -5.2, "CCSD(T) on a cluster": -7.3, "HSE06-D3(BJ)": -5.9, "rev-vdW-DF2": -5.1, "RPBE": null, "ωB97M-V": -7.0}, "spread_in_decades": 2.2}, {"celsius": 400, "log10_per_second": {"r²SCAN+rVV10": -2.6, "CCSD(T) on a cluster": -4.4, "HSE06-D3(BJ)": -3.2, "rev-vdW-DF2": -2.5, "RPBE": null, "ωB97M-V": -4.2}, "spread_in_decades": 1.9}]}, {"of": "Backwards from the path's end over the saddle. The molecule can desorb instead, so this doesn't rank gases by how readily they react.", "rates": [{"celsius": 100, "log10_per_second": {"r²SCAN+rVV10": -27.8, "CCSD(T) on a cluster": -31.3, "HSE06-D3(BJ)": -28.1, "rev-vdW-DF2": -26.3, "RPBE": null, "ωB97M-V": -30.0}, "spread_in_decades": 5.0}, {"celsius": 200, "log10_per_second": {"r²SCAN+rVV10": -19.6, "CCSD(T) on a cluster": -22.3, "HSE06-D3(BJ)": -19.8, "rev-vdW-DF2": -18.4, "RPBE": null, "ωB97M-V": -21.3}, "spread_in_decades": 3.9}, {"celsius": 300, "log10_per_second": {"r²SCAN+rVV10": -14.2, "CCSD(T) on a cluster": -16.5, "HSE06-D3(BJ)": -14.4, "rev-vdW-DF2": -13.3, "RPBE": null, "ωB97M-V": -15.6}, "spread_in_decades": 3.2}, {"celsius": 400, "log10_per_second": {"r²SCAN+rVV10": -10.5, "CCSD(T) on a cluster": -12.4, "HSE06-D3(BJ)": -10.6, "rev-vdW-DF2": -9.6, "RPBE": null, "ωB97M-V": -11.7}, "spread_in_decades": 2.8}]}]}, "notes": ["A separate search over sites and conformers found no product of this equation alone that lies more than 0.05 eV below this path's."], "states": {"about": "All of these are r²SCAN+rVV10's, unless a key names another method. An atom's number is its place in the cell, and a bonded neighbour is any atom within about 1.3 times the sum of the covalent radii, which at a saddle can be a mere contact. Energies count from the surface before the step, with any arriving gas far away. An imaginary wavenumber is from DFT's curvature along a direction that the optimiser's model gave, so its size is a lower limit. Stiff vibrations are the harmonic ones above 1300 cm⁻¹, of the atoms around the reacting bonds alone. A slab's gap and edges are those of the whole thin slab at its k-points, surface states and underside included, so they aren't the material's own. Where a molecule has no bound empty level, its LUMO is a state of its box. The dipole is the whole cell's, and is positive where its positive end is on top.", "in_order": [{"state": "the surface before the step", "is": "a minimum", "lengths_Å": {"O92–H93": 0.96}, "stiff_vibrations_per_cm": [3892], "bonded_neighbours_Å": {"O92": "H93 0.96, Si71 1.62", "H93": "O92 0.96"}, "bader_charges_e": {"O92": -1.44, "H93": 0.61}, "gap_eV": {"r²SCAN+rVV10": 6.22, "HSE06-D3(BJ)": 7.34}, "band_edges_from_the_vacuum_eV": {"r²SCAN+rVV10": {"highest_filled": -8.15, "lowest_empty": -1.93}, "HSE06-D3(BJ)": {"highest_filled": -9.09, "lowest_empty": -1.75}}, "dipole_e_Å": -0.49}, {"state": "the arriving gas", "is": "a molecule of SiC₃H₇Cl₃", "lengths_Å": {"Si102–C105": 1.85}, "bonded_neighbours_Å": {"Si102": "C105 1.85, Cl113 2.04, Cl115 2.04, Cl114 2.04", "C105": "H111 1.10, H112 1.10, C104 1.53, Si102 1.85"}, "bader_charges_e": {"Si102": 2.98, "C105": -0.76}, "homo_lumo_gap_eV": {"r²SCAN+rVV10": 7.27, "HSE06-D3(BJ)": 7.79}}, {"state": "the adsorbed complex", "is": "a minimum off the path, the lowest that was found with the gas whole, which may lie at another site", "energy_eV": -0.79, "lengths_Å": {"Si102–C105": 1.84, "Cl114–H99": 2.4, "H108–Si72": 2.93}, "bonded_neighbours_Å": {"Si72": "O94 1.61, O96 1.61, O70 1.63, O60 1.64", "H99": "O98 0.97", "Si102": "C105 1.84, Cl113 2.04, Cl115 2.05, Cl114 2.07", "C105": "H112 1.10, H111 1.10, C104 1.53, Si102 1.84", "H108": "C103 1.09", "Cl114": "Si102 2.07"}, "bader_charges_e": {"Si72": 3.34, "H99": 0.63, "Si102": 2.96, "C105": -0.77, "H108": 0.0, "Cl114": -0.77, "sum over the atoms from the gas": 0.03}, "gap_eV": {"r²SCAN+rVV10": 6.03, "HSE06-D3(BJ)": 6.88}, "dipole_e_Å": -0.52}, {"state": "the path's start", "is": "a minimum", "energy_eV": -0.57, "lengths_Å": {"H93–C105": 3.17, "Si102–O92": 4.1, "O92–H93": 0.96, "Si102–C105": 1.84}}, {"state": "the saddle", "is": "a saddle", "energy_eV": 1.27, "lengths_Å": {"H93–C105": 1.45, "Si102–O92": 1.78, "O92–H93": 1.14, "Si102–C105": 2.1}, "angles_deg": {"O92–H93–C105": 149, "Si102–C105–H93": 58, "H93–O92–Si102": 73, "C105–Si102–O92": 80}, "imaginary_wavenumber_per_cm": 1125, "bonded_neighbours_Å": {"O92": "H93 1.14, Si71 1.67, Si102 1.78", "H93": "O92 1.14, Si102 1.81", "Si102": "O92 1.78, H93 1.81, Cl114 2.06, Cl115 2.06, Cl113 2.18, C105 2.10", "C105": "H111 1.09, H112 1.10, C104 1.54, Si102 2.10"}, "bader_charges_e": {"O92": -1.57, "H93": 0.55, "Si102": 3.02, "C105": -0.67}, "gap_eV": {"r²SCAN+rVV10": 5.41, "HSE06-D3(BJ)": 6.23}, "dipole_e_Å": -0.61}, {"state": "the path's end", "is": "a minimum", "energy_eV": -1.73, "lengths_Å": {"H93–C105": 1.09, "Si102–O92": 1.59, "O92–H93": 2.74, "Si102–C105": 4.07}, "bonded_neighbours_Å": {"O92": "Si102 1.59, Si71 1.62", "H93": "C105 1.09", "Si102": "O92 1.59, Cl115 2.02, Cl114 2.02, Cl113 2.05", "C105": "H93 1.09, H112 1.09, H111 1.09, C104 1.52"}, "bader_charges_e": {"O92": -1.68, "H93": -0.02, "Si102": 3.13, "C105": 0.04}, "gap_eV": {"r²SCAN+rVV10": 5.99, "HSE06-D3(BJ)": 6.92}, "dipole_e_Å": -0.65}, {"state": "the surface after the step", "is": "a minimum", "lengths_Å": {"Si102–O92": 1.6}, "bonded_neighbours_Å": {"O92": "Si102 1.60, Si71 1.62", "Si102": "O92 1.60, Cl115 2.01, Cl114 2.02, Cl113 2.05"}, "bader_charges_e": {"O92": -1.68, "Si102": 3.13}, "gap_eV": {"r²SCAN+rVV10": 6.25, "HSE06-D3(BJ)": 7.41}, "band_edges_from_the_vacuum_eV": {"r²SCAN+rVV10": {"highest_filled": -8.38, "lowest_empty": -2.13}, "HSE06-D3(BJ)": {"highest_filled": -9.33, "lowest_empty": -1.92}}, "dipole_e_Å": -0.66}, {"state": "the leaving gas", "is": "a molecule of C₃H₈", "lengths_Å": {"H93–C105": 1.09}, "bonded_neighbours_Å": {"H93": "C105 1.09", "C105": "H112 1.09, H111 1.09, H93 1.09, C104 1.52"}, "bader_charges_e": {"H93": -0.02, "C105": 0.05}, "homo_lumo_gap_eV": {"r²SCAN+rVV10": 7.93, "HSE06-D3(BJ)": 8.32}}]}, "structures": {"about": "Positions in Å of the reacting groups and the atoms that hold them, with the vacuum along +z. The slab is periodic in its plane, so two bonded atoms may be printed a cell apart. The minima and saddles are r²SCAN+rVV10's.", "the path's start": "Si71 10.30 0.66 14.46; O92 11.21 0.87 15.78; H93 11.31 0.12 16.38; Si102 14.36 2.96 17.37; C103 13.45 -1.13 17.86; C104 14.10 0.12 17.27; C105 13.69 1.38 18.04; H106 12.36 -1.07 17.85; H107 13.75 -1.26 18.90; H108 13.74 -2.02 17.30; H109 15.18 0.01 17.27; H110 13.81 0.23 16.22; H111 14.01 1.31 19.09; H112 12.60 1.49 18.06; Cl113 13.69 3.26 15.45; Cl114 13.69 4.55 18.47; Cl115 16.39 2.97 17.32", "the saddle": "Si71 10.26 0.68 14.41; O92 11.19 0.83 15.79; H93 11.18 0.17 16.72; Si102 12.54 1.37 16.83; C103 11.72 -2.69 18.63; C104 11.90 -1.69 17.49; C105 11.80 -0.23 17.97; H106 10.75 -2.57 19.11; H107 12.50 -2.54 19.38; H108 11.80 -3.71 18.26; H109 12.87 -1.84 17.01; H110 11.14 -1.90 16.72; H111 12.54 -0.06 18.75; H112 10.84 -0.03 18.47; Cl113 13.04 2.90 15.37; Cl114 12.10 2.72 18.32; Cl115 14.40 0.49 16.70", "the path's end": "Si71 10.28 0.68 14.44; O92 11.20 0.84 15.76; H93 9.37 -0.30 17.44; Si102 12.38 1.45 16.64; C103 10.26 -3.59 18.14; C104 9.99 -2.38 17.25; C105 9.61 -1.16 18.07; H106 9.37 -3.84 18.73; H107 11.07 -3.39 18.84; H108 10.53 -4.47 17.56; H109 10.88 -2.16 16.65; H110 9.19 -2.62 16.55; H111 10.42 -0.86 18.75; H112 8.73 -1.37 18.69; Cl113 13.39 2.86 15.55; Cl114 11.63 2.34 18.29; Cl115 13.68 -0.01 17.14"}, "run_times": ["search for the step's paths with the learned potential PET-MAD and D3(BJ) (115 atoms): 5,301 s on 16 vCPUs (AMD EPYC).", "first guesses at the step's saddles with the learned potential PET-MAD and D3(BJ) (115 atoms): 784 s on 16 vCPUs (AMD EPYC).", "searches for saddles and their ends with a learned potential, and not DFT, 3 runs (115 atoms): 41 to 373 s each on one shared H100.", "turning groups about their bonds, with no energies: 2 s on 4 vCPUs (AMD EPYC).", "relaxations with a learned potential, and not DFT, 2 runs (104 to 115 atoms): 41 to 46 s each on one shared H100.", "checks of the proposed structures with the learned potential PET-MAD and D3(BJ), 2 runs (115 atoms): 52 to 276 s each on 8 vCPUs (AMD EPYC).", "r²SCAN+rVV10 relaxation in our DFT code, with the learned potential PET-MAD choosing the steps, 10 runs (101 to 115 atoms): 30 to 90 s each on 16 vCPUs (AMD EPYC).", "r²SCAN+rVV10 single point in our DFT code, with a search for lower electronic states, 13 runs (101 to 115 atoms): 40 to 99 s each on 16 vCPUs (AMD EPYC, Intel Xeon).", "r²SCAN+rVV10 relaxation of a molecule in our DFT code, with the learned potential PET-MAD choosing the steps, 3 runs (11 to 14 atoms): 24 to 34 s each on 8 vCPUs (AMD EPYC).", "r²SCAN+rVV10 single point of a molecule in our DFT code, with a search for lower electronic states, 3 runs (11 to 14 atoms): 29 to 44 s each on 8 vCPUs (AMD EPYC).", "r²SCAN+rVV10 search for saddles and their ends in our DFT code, with the learned potential PET-MAD choosing the steps (115 atoms): 1,208 s on 16 vCPUs (AMD EPYC).", "search for the lowest product with the learned potential PET-MAD and D3(BJ) (115 atoms): 586 s on 16 vCPUs (AMD EPYC).", "rev-vdW-DF2 single point of a molecule in our DFT code, with a search for lower electronic states, 2 runs (11 to 14 atoms): 20 to 29 s each on 8 vCPUs (AMD EPYC).", "RPBE single point of a molecule in our DFT code, with a search for lower electronic states, 2 runs (11 to 14 atoms): 18 to 24 s each on 8 vCPUs (AMD EPYC, Intel Xeon).", "HSE06-D3(BJ) single point of a molecule in our DFT code, with a search for lower electronic states, 2 runs (11 to 14 atoms): 31 to 66 s each on 8 vCPUs (AMD EPYC, Intel Xeon).", "ωB97M-V single point of a molecule in our DFT code, with a search for lower electronic states, 2 runs (11 to 14 atoms): 94 to 222 s each on 8 vCPUs (AMD EPYC, Intel Xeon).", "rev-vdW-DF2 single point in our DFT code, with a search for lower electronic states (101 atoms): 30 s on 16 vCPUs (AMD EPYC).", "RPBE single point in our DFT code, with a search for lower electronic states (101 atoms): 18 s on 16 vCPUs (AMD EPYC).", "HSE06-D3(BJ) single point in our DFT code, with a search for lower electronic states (101 atoms): 15 s on one H200.", "ωB97M-V single point in our DFT code, with a search for lower electronic states (101 atoms): 30 s on one H200.", "rev-vdW-DF2 single points on 4 structures in our DFT code, with a search for lower electronic states (115 atoms): 129 s on 16 vCPUs (AMD EPYC).", "RPBE single points on 4 structures in our DFT code, with a search for lower electronic states (115 atoms): 124 s on 16 vCPUs (AMD EPYC).", "HSE06-D3(BJ) single points on 4 structures in our DFT code, with a search for lower electronic states (115 atoms): 46 s on one H200.", "ωB97M-V single points on 4 structures in our DFT code, with a search for lower electronic states (115 atoms): 102 s on one H200.", "r²SCAN+rVV10 force constants by finite differences in our DFT code, 5 runs (101 to 115 atoms): 181 to 834 s each on 16 vCPUs (AMD EPYC).", "r²SCAN+rVV10 force constants by finite differences in our DFT code, 2 runs (11 to 14 atoms): 294 to 467 s each on 8 vCPUs (AMD EPYC).", "single points of a molecule or a capped cluster in HSE06-D3(BJ), ωB97M-V, r²SCAN+rVV10, in a triple-zeta basis, in our DFT code, 7 runs (6 to 20 atoms): 5 to 29 s each on 8 vCPUs (AMD EPYC, Intel Xeon).", "CCSD(T) of a molecule or a capped cluster in a triple-zeta basis, with MP2 in a quadruple-zeta one, in our DFT code, 2 runs (6 to 11 atoms): 8 to 59 s each on 8 vCPUs (AMD EPYC, Intel Xeon).", "CCSD(T) of a molecule or a capped cluster in a triple-zeta basis, with MP2 in a quadruple-zeta one, in our DFT code, 5 runs (9 to 20 atoms): 30 to 156 s each on 16 vCPUs (AMD EPYC)."]}